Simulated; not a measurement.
{"formula": "Sr6Ge2N", "space_group": "P2_1/c", "property": "plasma frequency and Fermi velocity", "method": {"name": "r²SCAN", "program": "The DFT code and BoltzTraP2 26.3.1", "known_error": "In our tests on 28 metals, its plasma frequencies missed the measured ones by 13% in the median and were mostly too high, most of all in the magnets Fe and FeSn, at 1.7 and 2.6 times the measured."}, "notes": ["These are the figures of the magnetic order that is given, and can change much with that order.", "The remaining notes are on the crystal's structure and ground state.", "r²SCAN can give a metal moments that are too large, or that the real one lacks, and can choose the wrong order."], "caution": "Some of these results are doubtful; see the notes after them.", "structure": {"cell": {"a": 7.263, "b": 7.718, "c": 12.632, "beta": 124.73}, "sites": [["Sr", "4e", 0.1448, 0.0271, 0.237], ["Sr", "4e", 0.2252, 0.7124, 0.0483], ["Sr", "4e", 0.3383, 0.1784, 0.049], ["Ge", "4e", 0.268, 0.0693, 0.7486], ["N", "2a", 0, 0, 0]], "relaxed_in": "r²SCAN", "starting_structure": "a calculated one from the Alexandria database"}, "values": {"plasma_frequency_eV": null, "rms_fermi_velocity_1e5_m_per_s": null, "resistivity_times_mean_free_path_1e-16_ohm_m2": null, "spin_polarisation_of_current_percent": null}, "ground_state": {"method": "r²SCAN", "program": "dft", "energy_above_hull_meV_per_atom": 0, "magnetic_order": "ferromagnetic", "kind_of_order_is_decided_in_this_method": false}, "notes_on_the_results": {"notes": ["BoltzTraP2 interpolated the bands from 275 irreducible k-points. The sums over the Fermi surface are at 300 K, without spin–orbit coupling. The plasma frequency is Drude's, unscreened. All electrons are taken to have one mean free path λ, which isn't calculated. Correlations that make electrons heavier are left out. The figures below failed a check, so they are only a guide, and aren't given as values.", "The plasma frequency is 0.15 eV along b, 0.14 at 11° from the normal to the bc plane and 0.12 at 11° from c, with a root mean square of 0.14. The root-mean-square velocity is 2.55 × 10⁵ m/s.", "The resistivity times λ is 7800 × 10⁻¹⁶ Ω m² along b, 8500 at 17° from the normal to the bc plane and 9500 at 17° from c, with a harmonic mean of 8600. A product of over 999 isn't given as a value, since it is only rough, and the k-mesh's noise can make it far too low.", "The mean plasma frequency is 0.04 eV for the majority spin and 0.13 eV for the minority spin, which add in squares. In these sums the two spins have 0.00 and 0.00 states per eV and atom. With one relaxation time, the current's spin polarisation is 87%, in favour of the minority spin.", "With under 0.02 states per eV and atom at the Fermi level the sums are unsure, since the k-meshes may miss or misjudge such small pockets of carriers. The valence and conduction bands overlap by next to nothing, if at all, so the number of carriers depends strongly on the temperature.", "A plasma frequency under 0.2 eV may be mostly the k-mesh's noise.", "The remaining notes are on the crystal's structure and ground state.", "The magnetic order is undecided, since a rougher run with opposed spins, which are slight within the atomic spheres, ended near or below parallel spins and wasn't followed up."]}, "run_times": {"this_property": ["r²SCAN single point with band energies, 5 runs (18 atoms, 160 k-points, spin-polarised): from 58 s (bands at 45 k-points) to 1.8 min (bands at 320 k-points) on 16 vCPUs (AMD EPYC), summing to 6.7 min.", "BoltzTraP2, band interpolation and Boltzmann transport, 3 runs (18 atoms, 11 bands): from 2 s (45 irreducible k-points) to 3 s (275 irreducible k-points) on 4 vCPUs (AMD EPYC), summing to 7 s.", "Together these used 1.8 vCPU-hours."]}}